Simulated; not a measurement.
{"formula": "CaLa2CBi", "space_group": "P4/mmm", "property": "optical response and colour of a metal", "method": {"name": "r²SCAN+rVV10", "program": "dft", "known_error": "In our tests on 21 metals, its reflectance near 633 nm missed the measured one by 4 percentage points in the median, but by 19 to 28 in copper, TiN and AuAl₂, and in an earlier test by 38 in VN."}, "notes": ["The spectrum is that of independent particles, without local fields or spin–orbit coupling. The free electrons' damping isn't calculated, but taken as 0.1 eV. The transitions between bands are smeared by 0.1 eV, and their lifetimes, which would smooth peaks and dips, are left out.", "A reflectance is a flat surface's at normal incidence, and the colour is that of its mirror reflection in daylight. They and ε are means over polarisations. The film is free-standing and has that mean ε, and the sunlight is AM1.5G. The sphere is far smaller than the wavelength, and a value for a range is a mean over photon energy. The dip is the lowest clear local minimum from 390 to 750 nm, and its place is only rough.", "r²SCAN+rVV10 misplaces the f levels of La, so the transitions from or to them are unreliable.", "The lowest plasmon is taken as the first energy at which ε₁ rises through zero with an ε₂ under 2, or under 5 if that zero is sharp. The strongest peak of energy loss can lie far higher."], "values": {"unscreened_plasma_energy_of_free_electrons_eV": 3.06, "least_unscreened_plasma_energy_over_polarisations_eV": 2.89, "polarisation_of_plasmon_and_onset": "along c", "lowest_plasmon_eV": 7.62, "interband_onset_eV": null, "reflectance_percent": {"450 nm": 37, "550 nm": 34, "633 nm": 31, "650 nm": 30}, "permittivity_at_633_nm": {"ε1": 7.6, "ε2": 7.1}, "dip_in_reflectance": {"wavelength_nm": 720, "reflectance_percent": 28}, "interband_ε2": {"0.5 eV": 18, "0.75 eV": 10, "1 eV": 11, "1.25 eV": 12, "1.5 eV": 8.6, "2 eV": 7.2, "3 eV": 11, "5 eV": 7.1}, "colour_CIELAB": {"L*": 65, "a*": -1, "b*": -5, "C*": 5}, "sunlight_absorbed_by_an_opaque_piece_percent": 61, "daylight_through_a_10_nm_film_percent": 44, "width_of_hyperbolic_range_eV": 0.0, "absorption_of_a_small_sphere_in_water_um2_per_um3": {"400 to 700 nm": 11, "700 to 1350 nm": 10}, "mean_interband_ε2_from_800_to_2500_nm": 11}, "structure": {"cell": {"a": 5.207, "c": 5.024}, "sites": [["Ca", "1a", 0, 0, 0], ["La", "2e", 0, 0.5, 0.5], ["C", "1b", 0, 0, 0.5], ["Bi", "1c", 0.5, 0.5, 0]], "relaxed_in": "r²SCAN+rVV10", "starting_structure": "a calculated one from the Alexandria database"}, "ground_state": {"method": "r²SCAN+rVV10", "program": "dft", "energy_above_hull_meV_per_atom": 30, "magnetic_order": "none"}, "notes_on_the_results": {"notes": ["The free electrons' plasma energy is 3.06 eV (2.9 across c and 3.4 along c). The plasmon is given for light polarised along c, where the crystal conducts best. That polarisation's ε₁ first rises through zero at 1.35 eV, but with an ε₂ of 4.5 that is too damped to count as a plasmon. With such a loss a zero counts only if its width is under a fifth of its energy, and this one's width is 0.42 eV. The lowest zero that is sharp, or has little loss, is the plasmon at 7.62 eV. By axis, the lowest plasmons are: none under 8 eV (a zero at 0.82 eV is too damped) across c and 7.62 eV (a zero at 1.35 eV is too damped) along c.", "Up to 8 eV, the mean ε₂ of the transitions between bands has a local peak of 15 at 3.7 eV. For light polarised along c, the ε₂ of the transitions between bands is already over 1 at 0.3 eV, the lowest energy that is looked at, so no onset is given. A clear window, in which it stays under 1 just above the plasmon, is looked for only where the plasmon lies under 5 eV.", "At 633 nm, depending on the polarisation, it reflects 33% across c and 27% along c, a contrast of 6 points.", "Between 0.5 and 5 eV, a small sphere of it in water absorbs with its most prominent peak at 1.32 eV, where its cross-section for each volume is 12 μm² per μm³ and ε is −0.71 + 4.9i for the polarisation that absorbs most. By 5 eV that cross-section has risen further, to 75. The sphere's plasmon needs ε₁ near −3.5 and a small ε₂.", "From 0.83 eV to 1.35 eV, ε₁ is negative for one polarisation and positive for another, and that is the widest of several such stretches. But to count as hyperbolic it has to be larger in size than ε₂ in both, and no such range is 0.05 eV wide. Within that stretch it comes nearest at 1.20 eV, where ε is 6.0 + 15i across c and −2.7 + 7.6i along c."]}, "run_times": {"this_property": ["r²SCAN+rVV10 single point with independent-particle optics (5 atoms, 432 k-points, 97 bands, k·p interpolation between the k-points): 49 s on 4 vCPUs (AMD EPYC)."]}}